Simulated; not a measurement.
{"formula": "Fr2AgAlF6", "space_group": "Fm-3m", "property": "refractive index and optical absorption", "method": {"name": "r²SCAN by independent particles, moved to HSE06's gap, without excitons, local fields, phonons or spin–orbit coupling", "program": "dft", "known_error": "In our tests on 54 crystals with direct gaps over 1.2 eV, it missed the refractive index measured below the gap by 3% on average, while Abbe numbers were about a quarter too high, and absorption near the edge was often only half the measured."}, "notes": ["The onsets rest on HSE06's gap, which is too narrow in such halides, and leave out excitons, which lower a real edge and so take back part of that error. In our tests on five, that gap lay from 1.5 eV under the measured edge of absorption to 0.3 above it.", "The remaining notes are on the crystal's structure and ground state.", "Nearly all the compounds of Fr from which the hull is built are copies of like elements' compounds, so a missing competing phase is likelier than usual.", "r²SCAN puts Cu's and Ag's filled d levels too high, so such a compound's gap is typically 1 to 2 eV too narrow, and can close."], "caution": "Some of these results are doubtful; see the notes after them.", "values": {"refractive_index_at_long_wavelengths": 1.59, "electronic_permittivity": 2.53, "refractive_index_at_589_nm": 1.6, "abbe_number": 80, "onset_of_direct_absorption_at_1_per_μm_eV": 6.75, "onset_above_band_gap_eV": 1.22, "onset_of_direct_absorption_at_10_per_μm_eV": 7.41, "direct_absorption_at_589_nm_per_μm": 0, "efficiency_of_an_ideal_solar_cell_0.5_μm_thick_by_direct_absorption_percent": 0.0}, "structure": {"cell": {"a": 8.813}, "sites": [["Fr", "8c", 0.25, 0.25, 0.25], ["Ag", "4a", 0, 0, 0], ["Al", "4b", 0.5, 0.5, 0.5], ["F", "24e", 0.2918, 0, 0]], "relaxed_in": "r²SCAN", "starting_structure": "a guess, made by putting other elements into another crystal's structure, with its cell estimated from like compounds, by learned potentials and a fit to DFT's volumes"}, "ground_state": {"method": "r²SCAN", "program": "dft", "energy_above_hull_meV_per_atom": 0, "magnetic_order": "none"}, "notes_on_the_results": {"notes": ["Every transition is moved up by 1.50 eV, which makes the least direct gap 5.53 eV, as in HSE06. That is also its band gap.", "The transition across r²SCAN's least direct gap, at Γ, is forbidden or nearly so: its Kane energy 2|p|²/m is under 0.01 eV. The first transition at that point whose mean Kane energy is 1 eV or more lies 1.30 eV higher.", "Direct absorption that is under 1 per μm, but can still matter in a thick piece, begins at the least direct gap of 5.53 eV.", "Up to 13 eV, the mean ε₂, smoothed by 0.1 eV, has peaks of 0.64 at 7.8 eV, 1.0 at 9.5 eV and 2.9 at 10.9 eV.", "Spin–orbit coupling, which is left out, narrows the least direct gap by 0.09 eV, and may move the onsets by as much."]}, "run_times": {"this_property": ["HSE06 single point with band energies (10 atoms, 3×3×3 k-mesh, bands at 3 k-points): 8 s on 16 vCPUs (Intel Xeon).", "r²SCAN single point with independent-particle optics, 2 runs (10 atoms, 5×5×5 k-mesh): 7 s (1 k-point for the optics, 20 empty bands) and 36 s (35 empty bands, k·p interpolation between the k-points) on 4 vCPUs (AMD EPYC).", "Together these used 5.0 vCPU-minutes."]}}